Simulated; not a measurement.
{"formula": "ZrTiInN", "space_group": "P-3m1", "property": "surface energy and work function", "of": {"face": "(0 0 0 1)", "terminations": ["Ti, with N at 1.04 Å beneath it as cut", "In, with Zr at 2.52 Å beneath it as cut"]}, "method": {"name": "r²SCAN on a slab", "program": "dft", "known_error": "In our r²SCAN tests, work functions were 0.2 eV too low on average and up to 0.7 (37 faces of 16 crystals), and five elements' mean surface energies within 21% of measurement; compounds' are untested."}, "notes": ["The surface stress is rough: in our test on one face of a metal, it went from 0.8 to 1.9 N/m with the mesh and the thickness.", "The cut breaks 34.0 Ti–In (3.00 Å) bonds per nm², for the two new faces together.", "The slab's two sides differ, so its energy and stress are their means, and any pair of numbers is in the order of the terminations.", "The slab is bare and stoichiometric. A learned potential (PET-OMat) chose its cut and starting positions, from which r²SCAN relaxed it, with its middle held. A reconstruction may have been missed, and no other thickness was tried."], "structure": {"cell": {"a": 3.194, "c": 14.449}, "sites": [["Zr", "2d", "1/3", "2/3", 0.0893], ["Ti", "2d", "1/3", "2/3", 0.4277], ["In", "2d", "1/3", "2/3", 0.736], ["N", "1a", 0, 0, 0], ["N", "1b", 0, 0, 0.5]], "relaxed_in": "r²SCAN", "starting_structure": "a calculated one, made by putting other elements into a structure from the Materials Project or the Crystallography Open Database and relaxing it with the learned potential PET-OMat", "slab": {"atoms": 8, "thickness_A": 14.4, "surface_cell": {"a": 3.19, "b": 3.19, "gamma": 120.0}}}, "values": {"mean_surface_energy_J_per_m2": 1.93, "work_function_eV": [4.85, 3.98], "mean_tensile_surface_stress_averaged_over_directions_N_per_m": 2.4, "outer_atoms_move_out_from_slab_middle_A": [{"Ti": 0.01}, {"In": 0.04}]}, "ground_state": {"method": "r²SCAN", "program": "dft", "energy_above_hull_meV_per_atom": 27, "magnetic_order": "none"}, "notes_on_the_results": {"notes": ["Another cut of this face gives 1.92 J/m², as the mean of its two sides."]}, "run_times": {"this_property": ["The learned potential PET-OMat, first guess at the structure, which DFT may not use (8 atoms): 9 s on 4 vCPUs (Intel Xeon).", "The learned potential PET-OMat, screening and relaxations of candidate slabs, 3 runs (at most 112 atoms): from 25 s (1 face) to 5.3 min (14 faces) on 16 vCPUs, summing to 7.0 min.", "r²SCAN relaxation in a fixed cell (32 atoms, 36 k-points, cell with vacuum, 6 steps): 71 s on 16 vCPUs (Intel Xeon).", "r²SCAN relaxation in a fixed cell (8 atoms, 144 k-points, cell with vacuum, 4 steps): 12 s on 4 vCPUs (AMD EPYC 9R45).", "r²SCAN single point, 5 runs: from 20 s (8 atoms, 1,445 k-points) to 2.1 min (8 atoms, 1,632 k-points) on 4 vCPUs, summing to 5.5 min.", "r²SCAN relaxation in a fixed cell (8 atoms, 144 k-points, cell with vacuum, 5 steps): 35 s on 4 vCPUs (Intel Xeon).", "r²SCAN relaxation in a fixed cell, 2 runs (cell with vacuum, 6 steps): 73 s (32 atoms, 36 k-points) and 96 s (64 atoms, 24 k-points) on 16 vCPUs (AMD EPYC).", "r²SCAN single point (8 atoms, 289 k-points, cell with vacuum): 35 s on 4 vCPUs (Intel Xeon).", "r²SCAN single point, 3 runs: from 52 s (8 atoms, 1,632 k-points) to 2.5 min (32 atoms, 68 k-points, cell with vacuum) on 16 vCPUs (Intel Xeon), summing to 5.2 min.", "Together these used 4.8 vCPU-hours.", "These runs were for 5 cuts of its faces together."]}}